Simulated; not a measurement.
{"compound": "Ta(acac)(OMe)4", "formula": "C9H19O6Ta", "g_per_mol": 404.2, "ligands_with_charges_guessed_from_their_bond_lengths": {"acac": "CC(=O)C=C(C)[O-], bound by 2 O", "OMe": "C[O-], bound by 1 O"}, "crystal": "The start is a measured structure (at 295 K, Werndrup and Kessler, 2001, doi:10.1039/b008526j; COD 7702500). As it's used here, it's in Pbca and is made of molecules, with 8 C9H19O6Ta in a primitive cell.", "method": "Plane-wave PAW DFT in VASP 6.6.1, at 520 eV, without spin–orbit coupling. rev-vdW-DF2 relaxed the crystal, with its cell and in its starting symmetry unless a mode at Γ proved clearly unstable, and the free molecule. r²SCAN-D4, r²SCAN+rVV10 and, in all but the dearest crystals, PBE0-D4 are single points on those structures. The compound is taken to stay this crystal and to evaporate whole: melting, other crystal forms, the loss of a ligand and decomposition weren't calculated, so a value doesn't show that it can be sublimed. Each molecule is in a cube that keeps it over 9 Å from its images, with a dipole correction. The crystal's k-mesh is 2×1×1 for its energies, in a primitive cell of 7.3×14.2×24.0 Å, and repeats over at least 10.5 Å for its relaxation. PBE0's exact exchange is cut off at 7 Å in both phases. No larger or smaller molecule was tried in the vapour. Its vibrations weren't calculated, so it has no vapour pressure, and the crystal's stability is untested.", "known_errors": ["In a check against measurements, rev-vdW-DF2 met our marks for enthalpies and temperatures, but missed our mark for changes between like compounds. They're mostly halides, carbonyls, cyclopentadienyls and β-diketonates, with no amide or alkoxide. Some vibrations, single points and gases' shapes were redone after its first scores.", "On 69 measured crystals the enthalpy's mean error was 13% in rev-vdW-DF2, 13% in r²SCAN-D4, 19% in r²SCAN+rVV10 and 11% in PBE0-D4, with biases of +8%, +3%, +17% and +3%. Part of that is the measurements', as two of one compound differ by 13% on average, in the 39 that have several. In rev-vdW-DF2 the change between 92 like pairs was off by 14 kJ/mol (81% of its mean size), with the right sign in 40 of the 53 changes of 10 kJ/mol or more.", "On 29, the kelvins at which a measured pressure is reached were off by 8%, 12%, 8% and 12%, in that order of methods, and the pressures by a mean 1.0, 1.6, 1.0 and 1.7 powers of ten. For the 16 metal-organics, hypothetical packings included, log10 of the calculated pressure over the measured one averaged +1.2, +1.9, +0.1 and +2.4, and 9 M(acac)3's entropies of sublimation were 12 to 20% too high, which r²SCAN+rVV10's high enthalpies offset.", "Hypothetical packings were off by 24% in 25 enthalpies and 15% in 6 temperatures, in rev-vdW-DF2. The worst temperature, ZrBr4's, was off by -44%.", "A second DFT program, our DFT code, repeated 44 early crystals' static energies on the same structures. It differed by a mean 1.5% in r²SCAN+rVV10, but was always lower in rev-vdW-DF2: by 4 to 7% for compounds with carbon, and by up to 18% for halides.", "In small crystals, 680 eV (six tested) or finer grids (five) moved the static energies by 0.6% at most. Another 3 Å on the least vacuum and the mesh's least repeat (eleven) moved them by up to 0.3%, or 2% in SbI3. A larger cell for the vibrations moved six crystals' entropies by up to 1.6%, and their lowest optical modes by up to 7%, but in 39 whose first cell had forces of over 0.04 eV/Å it moved the entropy by up to 6%, and in 17 of those a low mode by 10 to 58%. ", "For a random 30 early molecules of over 35 atoms, a longer search of the gas's shapes, from another seed, gained at most 0.6 kJ/mol (0.3% of the static energy). "], "spin": {"net_unpaired_electrons": "0", "about": "No other spin of the crystal's own molecule was calculated."}, "sublimation": [{"change": "Ta(acac)(OMe)4, crystal → Ta(acac)(OMe)4, gas", "static_energy_kJ_per_mol": {"rev-vdW-DF2": 127.4, "r²SCAN-D4": 118.3, "r²SCAN+rVV10": 138.4, "PBE0-D4": 108.8, "range": "29.6 kJ/mol, 24% of their mean size"}, "enthalpy_at_298_K_kJ_per_mol_guessed_as_2RT_less": {"rev-vdW-DF2": 122.4, "r²SCAN-D4": 113.3, "r²SCAN+rVV10": 133.4, "PBE0-D4": 103.9, "range": "29.5 kJ/mol, 25% of their mean size"}}], "parts_of_the_first_static_energy_kJ_per_mol": {"parting_the_rigid_molecules_in_rev-vdW-DF2": 133.0, "their_relaxing_in_the_gas_in_rev-vdW-DF2": -5.7, "the_D4_term_of_r²SCAN-D4": 60.4, "the_D4_term_of_PBE0-D4": 104.4}, "in_rev-vdW-DF2": {"mean_bonds_Å": {"measured": {"Ta–O": 1.963}, "relaxed_crystal": {"Ta–O": 1.992}, "gas": {"Ta–O": 1.995}}, "crystal": {"density_g_per_cm3": 2.153, "short_contacts_between_molecules_Å": {"C···H": 2.63, "H···H": 2.13, "O···H": 2.53, "Ta···C": 4.21}, "space_group": "Pbca", "hall_symbol": "-P 2ac 2ab", "cell_Å_and_degrees": [7.315, 14.218, 23.978, 90.0, 90.0, 90.0], "fractional_sites": "Ta 0.0382 0.3770 0.1171; O 0.2714 0.2899 0.1068; O 0.9500 0.2565 0.1624; O 0.1559 0.4701 0.0727; O 0.1506 0.4126 0.1871; O 0.9452 0.3071 0.0534; O 0.8092 0.4392 0.1300; C 0.1992 0.1490 0.1555; C 0.3157 0.2067 0.1240; C 0.0253 0.1764 0.1741; C 0.2231 0.4913 0.0191; C 0.2457 0.3706 0.2318; C 0.9435 0.2136 0.0339; C 0.6247 0.4333 0.1128; C 0.5057 0.1754 0.1095; C 0.9152 0.1122 0.2106; H 0.2477 0.0790 0.1667; H 0.1947 0.5655 0.0089; H 0.3722 0.4794 0.0177; H 0.1571 0.4465 0.9873; H 0.2851 0.4241 0.2628; H 0.3711 0.3353 0.2166; H 0.1602 0.3171 0.2528; H 0.8587 0.2084 0.9959; H 0.8870 0.1656 0.0658; H 0.0837 0.1899 0.0236; H 0.5753 0.5033 0.0996; H 0.5376 0.4090 0.1474; H 0.6103 0.3835 0.0777; H 0.5270 0.1822 0.0642; H 0.5323 0.1026 0.1222; H 0.6055 0.2227 0.1298; H 0.8677 0.1513 0.2475; H 0.9934 0.0502 0.2240; H 0.7920 0.0881 0.1881"}, "gas": {"Ta(acac)(OMe)4": {"search": "The learned potential OrbMol-v2 relaxed 32 shaken starts, with any groups turned, and no other isomer tried. DFT relaxed the shape that it has in the crystal's start, and the potential's lowest. The second ended lower, by 0.8 kJ/mol.", "ligand_atoms_at_bonding_distance": "Ta has 6 O", "dipole_D": 4.75, "structure_Å": "Ta 0.038 -0.395 -0.488; O -1.240 0.035 1.179; O 1.117 1.236 0.393; O -1.205 -1.725 -1.054; O 1.000 -1.448 0.816; O -0.959 1.027 -1.338; O 1.427 -0.569 -1.783; C -0.179 1.851 2.289; C -1.200 0.900 2.129; C 0.922 1.975 1.426; C -2.586 -1.781 -1.329; C 1.382 -1.438 2.165; C -1.467 2.309 -1.088; C 2.828 -0.720 -1.764; C -2.346 0.844 3.103; C 1.972 3.022 1.679; H -0.245 2.535 3.134; H -3.158 -1.868 -0.389; H -2.909 -0.866 -1.859; H -2.801 -2.660 -1.958; H 1.911 -2.374 2.408; H 0.500 -1.353 2.827; H 2.059 -0.588 2.378; H -0.660 3.003 -0.786; H -2.223 2.285 -0.280; H -1.943 2.705 -2.000; H 3.314 0.258 -1.602; H 3.167 -1.130 -2.729; H 3.129 -1.406 -0.951; H -2.393 -0.160 3.551; H -3.291 0.995 2.558; H -2.259 1.596 3.897; H 2.053 3.676 0.796; H 2.950 2.532 1.803; H 1.754 3.630 2.565"}}}, "run_times": ["r²SCAN single point on a molecule, to choose its spin, in VASP (35 atoms): 56 s on 16 vCPUs (AMD EPYC).", "rev-vdW-DF2 relaxation of a crystal and its cell in VASP (280 atoms): 7,006 s on 32 vCPUs (AMD EPYC).", "single points on a crystal, up to r²SCAN+rVV10, in VASP (280 atoms): 916 s on 32 vCPUs (AMD EPYC).", "single points on a crystal, up to PBE0, in VASP (280 atoms): 5,185 s on 32 vCPUs (AMD EPYC).", "rev-vdW-DF2 single point on a molecule in its crystal's shape, in VASP (35 atoms): 119 s on 16 vCPUs (AMD EPYC).", "a search of a molecule's shapes, with the learned potential OrbMol-v2 (35 atoms): 141 s on 8 vCPUs (AMD EPYC).", "rev-vdW-DF2 relaxation of a molecule in VASP, 2 runs (35 atoms): 572 to 1,221 s each on 16 vCPUs (AMD EPYC).", "single points on a molecule, up to r²SCAN+rVV10, in VASP (35 atoms): 384 s on 16 vCPUs (AMD EPYC).", "single points on a molecule, up to PBE0, in VASP (35 atoms): 246 s on 16 vCPUs (AMD EPYC)."]}